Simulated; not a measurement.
{"formula": "La5Y11O24", "space_group": "P1", "property": "relaxed structure and formation energy", "method": {"name": "r²SCAN", "program": "dft", "known_error": "On oxides and halides in our tests, it missed measured formation enthalpies by 0.07 eV per atom and volumes by 1% on average. Its competing phases and elements may have used one too. Put on one zero, their energies agreed within 0.13 meV per atom in nine of ten, but about one magnetic run in fifty ended in another state."}, "notes": ["A learned potential took the relaxation's first steps, and DFT finished it. No distortion of lower symmetry was looked for, except any that an order of spins or orbitals brings, so the crystal may be unstable against one.", "The hull is built from a list of measured and predicted phases of these elements, in the same method. Most of those were relaxed by a learned potential and then loosely by DFT, which in a few left the potential's cell as it was.", "In our tests the cohesive energies of 22 transition metals missed by 0.4 eV per atom on average, and a compound carries its elements' errors in proportion.", "A label such as La1 counts that element's sites, in the structure's order.", "The formation energy is relative to double hcp La, hcp Y (ferromagnetic in r²SCAN, unlike the real metal; the moments lower that metal by about 40 meV per Y atom) and O₂ molecules.", "Our list of phases has no other structure of this formula, so none was compared.", "The gap in r²SCAN is typically 20 to 30% too narrow, by our tests."], "structure": {"cell": {"a": 9.34, "b": 9.418, "c": 9.416, "alpha": 109.76, "beta": 109.26, "gamma": 109.17}, "sites": [["La", "1a", 0, 0, 0], ["La", "1a", 0.0267, 0.2216, 0.7461], ["La", "1a", 0.2238, 0.6963, 0.9716], ["La", "1a", 0.2813, 0.2559, 0.4734], ["La", "1a", 0.7163, 0.193, 0.9737], ["Y", "1a", 0.2466, 0.9683, 0.7136], ["Y", "1a", 0.2578, 0.4791, 0.2258], ["Y", "1a", 0.4637, 0.7229, 0.6826], ["Y", "1a", 0.498, 0.9391, 0.438], ["Y", "1a", 0.5018, 0.4409, 0.9419], ["Y", "1a", 0.5405, 0.2291, 0.2623], ["Y", "1a", 0.7435, 0.9661, 0.2191], ["Y", "1a", 0.7478, 0.4769, 0.7197], ["Y", "1a", 0.7767, 0.7494, 0.4628], ["Y", "1a", 0.9619, 0.718, 0.1874], ["Y", "1a", 0.9979, 0.5101, 0.5001], ["O", "1a", 0.0044, 0.9486, 0.7365], ["O", "1a", 0.0089, 0.9915, 0.2624], ["O", "1a", 0.0153, 0.731, 0.445], ["O", "1a", 0.2076, 0.4737, 0.4468], ["O", "1a", 0.2206, 0.716, 0.24], ["O", "1a", 0.2526, 0.2018, 0.6923], ["O", "1a", 0.2576, 0.7458, 0.7498], ["O", "1a", 0.293, 0.244, 0.217], ["O", "1a", 0.3012, 0.4862, 0.0012], ["O", "1a", 0.4726, 0.2109, 0.9951], ["O", "1a", 0.4789, 0.9753, 0.6788], ["O", "1a", 0.4868, 0.954, 0.1903], ["O", "1a", 0.5214, 0.7032, 0.4614], ["O", "1a", 0.5223, 0.5224, 0.7377], ["O", "1a", 0.5262, 0.2072, 0.4994], ["O", "1a", 0.7048, 0.6982, 0.1875], ["O", "1a", 0.7056, 0.9229, 0.9499], ["O", "1a", 0.7379, 0.5071, 0.4815], ["O", "1a", 0.7554, 0.4473, 0.956], ["O", "1a", 0.7687, 0.9986, 0.479], ["O", "1a", 0.7958, 0.242, 0.266], ["O", "1a", 0.9727, 0.4365, 0.6996], ["O", "1a", 0.9785, 0.7316, 0.9509], ["O", "1a", 0.9931, 0.2555, 0.9932]], "relaxed_in": "r²SCAN", "before_relaxation": {"source": "a guess, made by putting other elements into another crystal's structure, and relaxing or resizing it with learned potentials", "space_group": "P1", "cell": {"a": 9.354, "b": 9.4, "c": 9.4, "alpha": 109.64, "beta": 109.36, "gamma": 109.27}, "sites": [["La", "1a", 0, 0, 0], ["La", "1a", 0.0271, 0.2222, 0.7464], ["La", "1a", 0.224, 0.6972, 0.9718], ["La", "1a", 0.2804, 0.2548, 0.4736], ["La", "1a", 0.7185, 0.1939, 0.9748], ["Y", "1a", 0.2476, 0.9689, 0.7147], ["Y", "1a", 0.2581, 0.4794, 0.2264], ["Y", "1a", 0.4643, 0.7232, 0.684], ["Y", "1a", 0.4992, 0.9402, 0.4395], ["Y", "1a", 0.5019, 0.4412, 0.9427], ["Y", "1a", 0.5401, 0.2287, 0.262], ["Y", "1a", 0.7434, 0.966, 0.2196], ["Y", "1a", 0.7482, 0.477, 0.7203], ["Y", "1a", 0.777, 0.749, 0.4635], ["Y", "1a", 0.9628, 0.718, 0.188], ["Y", "1a", 0.9984, 0.5094, 0.5001], ["O", "1a", 0.0057, 0.949, 0.7376], ["O", "1a", 0.0083, 0.9915, 0.2622], ["O", "1a", 0.0162, 0.7313, 0.4456], ["O", "1a", 0.2071, 0.4728, 0.4466], ["O", "1a", 0.2208, 0.7162, 0.2404], ["O", "1a", 0.2522, 0.2018, 0.6925], ["O", "1a", 0.2583, 0.7459, 0.7505], ["O", "1a", 0.2929, 0.2438, 0.2169], ["O", "1a", 0.3015, 0.4863, 0.0016], ["O", "1a", 0.4726, 0.2101, 0.9951], ["O", "1a", 0.4797, 0.9765, 0.6797], ["O", "1a", 0.487, 0.954, 0.19], ["O", "1a", 0.522, 0.7033, 0.4628], ["O", "1a", 0.5229, 0.5225, 0.7381], ["O", "1a", 0.5263, 0.207, 0.4998], ["O", "1a", 0.705, 0.6981, 0.1879], ["O", "1a", 0.7056, 0.923, 0.9504], ["O", "1a", 0.7385, 0.5069, 0.4819], ["O", "1a", 0.7559, 0.4474, 0.9564], ["O", "1a", 0.7691, 0.9993, 0.4797], ["O", "1a", 0.7963, 0.2418, 0.2671], ["O", "1a", 0.9725, 0.4361, 0.7003], ["O", "1a", 0.979, 0.7323, 0.9507], ["O", "1a", 0.9932, 0.2558, 0.9937]]}}, "values": {"formation_energy_eV_per_atom": -3.788, "energy_above_hull_meV_per_atom": 24, "cohesive_energy_eV_per_atom": 7.12, "band_gap_eV": 4.05, "gap_is_direct": false, "least_direct_gap_eV": 4.2, "density_g_per_cm3": 5.34, "volume_Å3_per_atom": 15.98, "magnetic_order": "none", "dimensions_of_bonding": 3, "is_polar": true, "nearest_neighbours_Å": {"Y–O": 2.25, "La–O": 2.34}, "neighbours": {"La1, La2, La3, La4 and La5": "6 O at 2.34 to 2.50 Å", "Y1, Y2, Y3, Y4, Y5, Y6, Y7, Y8, Y9, Y10 and Y11": "6 O at 2.25 to 2.40 Å", "O1, O2, O6, O8, O9, O22 and O23": "2 Y at 2.25 to 2.33 Å and 2 La at 2.34 to 2.50 Å", "O3, O13, O16 and O18": "4 Y at 2.26 to 2.38 Å", "O4, O5, O7, O11, O12, O15, O19, O20 and O21": "3 Y at 2.25 to 2.35 Å and 1 La at 2.35 to 2.48 Å", "O10": "3 Y (1 at 2.31, 1 at 2.33 and 1 at 2.40 Å) and 1 La at 2.41 Å", "O14": "3 Y (1 at 2.30, 1 at 2.33 and 1 at 2.34 Å) and 1 La at 2.44 Å", "O17": "2 Y at 2.29 and 2.31 Å and 2 La at 2.43 and 2.44 Å", "O24": "1 Y at 2.29 Å and 3 La (2 at 2.38 and 1 at 2.45 Å)"}, "shortest_distances_of_other_pairs_Å": {"Y–Y": 3.53, "La–Y": 3.56, "La–La": 3.66}, "lowest_mixture_of_other_formulas": [{"formula": "Y2O3", "space_group": "Ia-3", "share_of_atoms": 0.688, "formation_energy_eV_per_atom": -3.871, "structure_is_from": "the Materials Project"}, {"formula": "La2O3", "space_group": "P-3m1", "share_of_atoms": 0.312, "formation_energy_eV_per_atom": -3.683, "structure_is_from": "the Materials Project"}], "energy_above_that_mixture_meV_per_atom": 24}, "notes_on_the_results": {"notes": ["Through its 6 O, La1 shares edges with 3 La and 3 Y, and corners with 1 La (La–O–La 118°) and 5 Y. Through its 6 O, La2 shares edges with 2 La and 4 Y, and corners with 2 La (La–O–La 118 to 120°) and 4 Y. Through their 6 O, La3 to La5 each share edges with 1 La and 5 Y, and corners with 1 La (La–O–La 118 to 120°) and 5 Y. Through its 6 O, each Y shares edges with 1 to 4 La and 2 to 5 Y, and corners with 1 to 3 La and 3 to 5 Y (Y–O–Y 121 to 131°).", "The relaxed crystal is itself among the listed phases, one built by analogy with a form of Tm₅Y₁₁O₂₄.", "No moments survive from a start with parallel spins.", "The band gap is indirect, from the zone-boundary point k = (0.5, 0.5, −0.5) to Γ. The least direct gap lies at Γ. Here k is in the reciprocal axes of the conventional cell."]}, "run_times": {"relaxation_and_ground_state": ["The learned potential PET-MAD, first guess at the structure, which DFT may not use (40 atoms): 19 s on 4 vCPUs (AMD EPYC).", "r²SCAN single point, 2 runs (40 atoms): 40 s (3×3×3 k-mesh, spin-polarised) and 43 s (4×4×4 k-mesh) on 16 vCPUs.", "r²SCAN relaxation (40 atoms, 3×3×3 k-mesh, 5 steps): 44 s on 16 vCPUs (Intel Xeon).", "r²SCAN single point with band energies, 2 runs (40 atoms, 3×3×3 k-mesh): 46 s (bands at 29 k-points) and 50 s (bands at 80 k-points) on 16 vCPUs (AMD EPYC).", "Together these used 61 vCPU-minutes."]}}